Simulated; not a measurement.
{"formula": "MgW4Ir5", "space_group": "P4/mmm", "property": "Bader charges", "method": {"name": "r²SCAN, with Bader's analysis of the density", "program": "our DFT code", "known_error": "In our tests on over 100 crystals, our DFT code's and VASP's mean charges of an element differed by 0.01 e in the median, and by about 0.3 e at most, in perchlorates, where our DFT code's match a calculation with all the electrons."}, "notes": ["Sites are numbered by element in the order of the structure's list, and are given only where an element's atoms differ by 0.05 e or more.", "A Bader charge is not an oxidation state: in a salt it's usually smaller, and in an alloy it also counts how the atoms share the space.", "Our own script averages the atoms' charges, and gives any maximum of the density on a bond between two like atoms of a non-metal or metalloid to those atoms.", "Electrons between the atoms, as in an electride, count as an atom's unless the density has a maximum there.", "The values leave out spin–orbit coupling."], "structure": {"cell": {"a": 2.793, "c": 19.103}, "sites": [["Mg", "1a", 0, 0, 0], ["W", "2g", 0, 0, 0.1953], ["W", "2g", 0, 0, 0.3985], ["Ir", "1d", 0.5, 0.5, 0.5], ["Ir", "2h", 0.5, 0.5, 0.1011], ["Ir", "2h", 0.5, 0.5, 0.2982]], "relaxed_in": "r²SCAN", "starting_structure": "a calculated one from the Alexandria database"}, "values": {"mean_charges_e": {"Mg": 1.59, "W": 0.96, "Ir": -1.08}, "charges_of_unlike_sites_e": {"W1": 0.98, "W2": 0.93, "Ir1": -0.92, "Ir2": -1.33, "Ir3": -0.92}, "mean_basin_volumes_Å3": {"Mg": 5.0, "W": 13.0, "Ir": 18.4}}, "ground_state": {"method": "r²SCAN", "program": "our DFT code", "energy_above_hull_meV_per_atom": 17, "magnetic_order": "none"}, "run_times": {"this_property": ["Our DFT code, r²SCAN single point with Bader charges (10 atoms, 676 k-points): 34 s on 4 vCPUs (AMD EPYC)."]}}